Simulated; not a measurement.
{"formula": "Cu3CdTi4O12", "space_group": "Im-3", "property": "the electronic and static permittivities, Born charges and optical vibrations at Γ", "method": {"name": "the dielectric response, starting from the crystal as relaxed in r²SCAN+D3", "program": "our DFT code", "run_in": "r²SCAN+D3, with HSE06's ε∞", "as_run": ["Our DFT code calculated the vibrations at Γ and the Born charges in r²SCAN+D3, from the forces and the Berry phases with atoms moved, for the relaxed crystal, in its magnetic order. Perturbation theory here doesn't take that functional with spin, so the electronic permittivity is HSE06's, on the same structure. In our tests HSE06's electronic permittivity was 5% below the measured one in MnO, and 7 to 25% below PBEsol+U's in four oxides."], "by_quantity": ["birefringence: HSE06, on the structure from r²SCAN+D3, of the electrons alone, at long wavelengths; in size", "electronic permittivity: HSE06, on the structure from r²SCAN+D3", "refractive index: HSE06, on the structure from r²SCAN+D3, of the electrons alone, at long wavelengths"], "in_general": "Perturbation theory gives the electronic permittivity and, except in most magnets, the Born charges. Where it can't take the ground state's functional, another stands in. Harmonic vibrations give the ions' part. Against measurements, r²SCAN's electronic permittivity was typically 5% off (HSE06's 2%), at worst 31% high or 66% low, and the top frequency 3%. Across 120 crystals, r²SCAN's static permittivity was typically 4% off below 20, and 21% above. Our DFT code gives the electrons' response and force constants. A repeat uses VASP. Our own scripts take slopes where runs give only forces or Berry phases, impose symmetry and sum rules, find the modes, and apply Gonze and Lee's formulas."}, "notes": ["Our DFT code calculated the vibrations at Γ and the Born charges in r²SCAN+D3, from the forces and the Berry phases with atoms moved, for the relaxed crystal, in its magnetic order. Perturbation theory here doesn't take that functional with spin, so the electronic permittivity is HSE06's, on the same structure. In our tests HSE06's electronic permittivity was 5% below the measured one in MnO, and 7 to 25% below PBEsol+U's in four oxides."], "values": {"electronic_permittivity": "6.0 (in HSE06, on the structure from r²SCAN+D3)", "static_permittivity": 159.8, "refractive_index": "2.449 (in HSE06, on the structure from r²SCAN+D3)", "birefringence": "0 (in HSE06, on the structure from r²SCAN+D3)", "lowest_optical_vibration_at_Γ_in_cm⁻¹": "67 (in r²SCAN+D3)", "highest_vibration_at_Γ_without_the_longitudinal_shift_in_cm⁻¹": "738 (in r²SCAN+D3)", "highest_vibration_at_Γ_with_the_longitudinal_shift_in_cm⁻¹": 787}, "structure": {"cell": {"a": 7.362}, "sites": [["Cu", "6b", 0, 0.5, 0.5], ["Cd", "2a", 0, 0, 0], ["Ti", "8c", 0.25, 0.25, 0.25], ["O", "24g", 0, 0.1781, 0.3047]], "relaxed_in": "r²SCAN+D3", "starting_structure": "a measured one from the Crystallography Open Database"}, "notes_on_the_results": {"notes": ["Electronic permittivity ε∞, with the ions held: 6.00. Well below the gap and above the vibrations, the mean gives a refractive index of 2.449.", "Born charges in e, as means over directions: Cu +1.96 (principal values +1.20, +2.24 and +2.43), Cd +2.69, Ti +6.91, O −3.02 (principal values −5.03, −2.36 and −1.66).", "Static permittivity, with the ions free and the cell held: 160. Of the 154 that the ions add to the mean, 74.3 comes from the vibration at 67 cm⁻¹ (kinetic energy 65% Cd, 14% O and 13% Cu), 43.6 from that at 118 cm⁻¹ (43% Ti, 37% Cu and 11% O) and 14.1 from that at 150 cm⁻¹ (67% Cu and 26% Ti). The polar vibrations' mean frequency, weighted by what each adds and taken over inverse squares, is 86 cm⁻¹.", "Optical vibrations at Γ, without the longitudinal shift, run from 67 to 738 cm⁻¹, and number 57. The lowest one's kinetic energy is 65% Cd, 14% O and 13% Cu, and the highest one's 100% O. With the field that a long polar wave brings, the highest frequency in any direction is 787 cm⁻¹, and that vibration's kinetic energy is 71% O and 26% Ti.", "For comparison, the crystal was relaxed again and calculated wholly in PBEsol, with a U of 7 eV on Cu, without dispersion forces. Its volume there is 0.5% larger. That gives a mean electronic permittivity of 8.11 and a static one of 258, with the lowest vibration at 54 cm⁻¹."]}, "run_times": {"this_calculation": ["Our DFT code, r²SCAN+D3 finite-difference Γ-point phonons with their ground state, 2 runs (40 atoms, spin-polarised): 9.9 min (54 k-points) and 60 min (250 k-points) on 16 vCPUs.", "Our DFT code, r²SCAN+D3 single point with Berry-phase polarisation, 9 runs (40 atoms, 5×5×5 k-mesh, spin-polarised): 2.5 to 5.6 min each on 16 vCPUs, summing to 40 min.", "Our DFT code, HSE06 single point (40 atoms, 3×3×3 k-mesh, spin-polarised): 1.7 min on 16 vCPUs (Intel Xeon).", "Our DFT code, HSE06 DFPT permittivity and Born charges with their ground state (40 atoms, 3×3×3 k-mesh, spin-polarised): 15 min on 32 vCPUs (Intel Xeon).", "Our DFT code, PBEsol+U single point, 2 runs (40 atoms, 3×3×3 k-mesh, spin-polarised): 16 to 22 s each on 4 vCPUs (Intel Xeon).", "Our DFT code, PBEsol+U single point (40 atoms, 5×5×5 k-mesh, spin-polarised): 10 s on 16 vCPUs (AMD EPYC).", "Our DFT code, PBEsol+U search for the lowest filling of the orbitals (40 atoms, 2×2×2 k-mesh, spin-polarised, light settings): 49 s on 4 vCPUs (Intel Xeon).", "Our DFT code, PBEsol+U relaxation (40 atoms, 3×3×3 k-mesh, spin-polarised, 5 steps): 17 s on 16 vCPUs (Intel Xeon).", "Our DFT code, PBEsol+U single point with band energies, 2 runs (40 atoms, 5×5×5 k-mesh, spin-polarised): 12 s (bands at 17 k-points) and 14 s (bands at 6 k-points) on 16 vCPUs (AMD EPYC).", "Our DFT code, PBEsol+U DFPT Γ-point phonons, permittivity and Born charges with their ground state (40 atoms, 54 k-points, 96-point k-mesh for the field's response in a reduced basis, spin-polarised): 14 min on 32 vCPUs (AMD EPYC).", "Together these used 46 vCPU-hours."]}}